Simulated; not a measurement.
{"formula": "CuSn(PO4)2", "space_group": "P2_1/m", "property": "effective masses", "method": {"name": "r²SCAN without spin–orbit coupling or phonons, as the bare bands' conductivity masses, averaged over each edge's carriers at 300 K", "program": "The DFT code and BoltzTraP2 26.3.1", "known_error": "We have no test on magnets or on bands as narrow as its electrons' and holes', whose masses depend strongly on the functional, and whose real carriers often hop as small polarons."}, "notes": ["A carrier's mass is the harmonic mean over directions.", "The distance to the next band is the least at one k-point, among the states within 0.1 eV of the edge.", "Spin–orbit coupling on its heavy atoms can change the masses markedly.", "The moments are held in their order, which a real crystal may have lost at 300 K. Another order, even of nearly the same energy, can halve or double a heavy mass.", "Values are capped at 50 mₑ. A heavier mass is only rough, and the interpolation's noise can make it far too light.", "The remaining notes are on the crystal's structure and ground state.", "r²SCAN can choose the wrong magnetic order, or give one to a crystal that really has none."], "caution": "Some of these results are doubtful; see the notes after them.", "values": {"electron_mass_mₑ": "over 50", "electron_masses_by_direction_mₑ": {"along b": 33, "at 24° from [101]": "over 50", "at 13° from [10−1]": "over 50"}, "electron_density_of_states_mass_mₑ": 18, "effective_density_of_conduction_states_at_300_K_per_cm3": 1.9e+21, "distance_to_the_next_conduction_band_of_its_spin_eV": 0.12, "hole_mass_mₑ": 20, "hole_masses_by_direction_mₑ": {"along a": 13, "along b": 15, "normal to the ab plane": "over 50"}, "hole_density_of_states_mass_mₑ": 13, "effective_density_of_valence_states_at_300_K_per_cm3": 1.2e+21, "distance_to_the_next_valence_band_of_its_spin_eV": 0.0}, "structure": {"cell": {"a": 4.905, "b": 5.986, "c": 9.867, "beta": 92.96}, "sites": [["Cu", "2e", 0.1236, 0.25, 0.2072], ["Sn", "2e", 0.4368, 0.25, 0.7162], ["P", "2e", 0.6157, 0.25, 0.4052], ["P", "2e", 0.8953, 0.25, 0.9063], ["O", "2e", 0.1964, 0.25, 0.875], ["O", "2e", 0.3086, 0.25, 0.3791], ["O", "2e", 0.6826, 0.25, 0.5595], ["O", "2e", 0.8667, 0.25, 0.0572], ["O", "4f", 0.2676, 0.5548, 0.1673], ["O", "4f", 0.2481, 0.5428, 0.6585]], "relaxed_in": "r²SCAN", "starting_structure": "a calculated one from the Materials Project"}, "ground_state": {"method": "r²SCAN", "program": "dft", "energy_above_hull_meV_per_atom": 30, "magnetic_order": "antiferromagnetic"}, "notes_on_the_results": {"notes": ["Electrons: 33.0 mₑ along b, 370 at 24° from [101] and 760 at 13° from [10−1], with a harmonic mean of 87. Their density-of-states mass, with all bands and valleys, is 18.1 mₑ. At the edge's own wavevector, the next band of its spin lies 0.20 eV higher. Among the states within 0.1 eV of the edge, that vertical distance falls to about 0.12 eV.", "Holes: 12.6 mₑ along a, 15.4 along b and 140 normal to the ab plane, with a harmonic mean of 19.8. Their density-of-states mass, with all bands and valleys, is 13.5 mₑ. At the edge's own wavevector, the next band of its spin lies 0.03 eV lower. Among the states within 0.1 eV of the edge, that vertical distance falls to zero.", "The gap of these bands, 1.74 eV, is well under HSE06's, 4.32, but HSE06 can overstate the gaps of such compounds, so either may be the nearer.", "The magnetic cell is twice as large as the crystal's primitive cell. That folds the bands, so the next band can be the same one, brought from another wavevector.", "The remaining notes are on the crystal's structure and ground state.", "Without a U, the gap in r²SCAN of a compound with moments on an open d shell can be several times too narrow."]}, "run_times": {"this_property": ["r²SCAN single point with band energies, 8 runs (48 atoms, 64 k-points, spin-polarised): from 80 s (bands at 65 k-points) to 6.0 min (bands at 148 k-points) on 16 vCPUs, summing to 21 min.", "BoltzTraP2, band interpolation and Boltzmann transport (48 atoms, 14 bands, 376 irreducible k-points): 6 s on 4 vCPUs (Intel Xeon).", "Together these used 5.7 vCPU-hours."]}}